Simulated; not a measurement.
{"fragment": "O", "formula": "O", "covered_by": "PhEt*, 2 in the cell, or 1.3 a nm²", "abbreviations": {"PhEt": "ethylbenzene, C8H10"}, "face": "Ru(0001)", "about": "Part of a network of reactions for the thermal atomic layer deposition of Ru on itself. The slab was cut from the crystal at rev-vdW-DF2's lattice (a = 2.711, c = 4.276 Å), and is 6.4 Å thick, with its lowest 50% of atoms held. In rev-vdW-DF2's tests of this slab with Cl, CO and an adatom, a finer k-mesh than the energies' moved an energy of adsorption by up to 0.01 eV (0.5%), a wider cell (where the site was the same) by 0.01 eV (0.6%), and more held layers by 0.07 eV (3.3%), where the percentages are of those energies' mean size.", "method": "Plane-wave PAW DFT in our DFT code. rev-vdW-DF2 made the structures and vibrations, from starts that learned potentials proposed, and r²SCAN+rVV10, optB88-vdW and RPBE are single points on those structures. optB88-vdW is close kin to rev-vdW-DF2, so their agreement shows little. RPBE has no dispersion, so it binds large fragments too weakly, to the slab and to each other. A star marks what is adsorbed. Energies are electronic, with no zero-point energy unless they say so. PET-MAD ran with D3 dispersion. The slab is Ru100, with its lowest 50 atoms held, in a cell of 1.59 nm² by 25 Å, with a dipole correction. Its k-mesh is 2×2 shifted for structures and 3×3 shifted for energies, which are extrapolated from a Gaussian smearing of 0.2 eV. Each energy had a search for lower electronic states. rev-vdW-DF2's also tested for a magnet, and the other methods have spin only where it found one. In a bond or a structure the slab's atoms are marked (s) and the layer's (l), and z is from the slab's highest atom under the layer alone. Atoms count as bonded within 1.22 times the sum of their covalent radii plus 0.1 Å, and hollows of different stacking aren't told apart. Wavenumbers are with the slab held still, so by the reduced mass the stretch of a bond to one of its atoms is too low, by up to about half where that atom is much the lighter. The layer is held still too, so the stretch of a heavy atom's bond to one of its light atoms can be several times too low. The layer's copies are spectators, and whatever the equation names is added to them. Every structure has that same count, which stay whole on the slab but are arranged anew, and its energy is taken against the layer alone, as its own search arranged it, which needn't be the lowest way. What is added can squeeze the spectators into the rest of a small cell, which can cost more than on a wide face at this coverage. Only a metal atom that is added, bare or in a complex, may bond to spectators, and not if one of its ligands is their like. Any other bond to one counts as another species, and so as another step. Whether such a layer would form, or last at a process's temperature, isn't tested here.", "the_layer_alone_in_rev-vdW-DF2": {"copies_by_their_bonds": {"C to 1 Ru (×5)": 2}}, "known_errors": ["Against 9 binding energies of H, O and small molecules on Ru, Rh and Ir, derived from measurements, the mean absolute error was 0.33 eV (29% of the mean size) in rev-vdW-DF2, 0.49 (43%) in r²SCAN+rVV10, 0.33 (29%) in optB88-vdW and 0.29 (25%) in RPBE. In rev-vdW-DF2, all of them were too strong. RPBE's error is mostly that of NH₃ and two alkanes, which it binds too weakly or not at all. In rev-vdW-DF2, 7 differences between them of over 0.2 eV (0.61 on average) were 25% off, and 100% had the right sign. So rev-vdW-DF2 missed our pass mark (0.2 eV and 25%, with differences under 50% off and 85% right in sign). Trends between faces are barely tested. No measured case had a halogen, a precursor or a large ligand, or was on Mo or a compound.", "That check is of clean faces. Among spectators only two values were checked, water's binding among O on Ru and CO's barrier to burning among O on Rh (with 0.44 of a layer, against the measured 0.5), and the mean absolute error was 0.18 eV (20% of the mean size) in rev-vdW-DF2, 0.33 (37%) in r²SCAN+rVV10, 0.18 (21%) in optB88-vdW and 0.27 (30%) in RPBE. These are too few for a pass.", "A lower arrangement may exist. A fragment that is no step's reactant has seldom had such a start.", "Of 161 random states and tops on covered faces, a search twice as long from another seed found one lower by over 0.1 eV for 29 (18%), by 1.12 eV at most, and only a higher one for 25. It found one for 1 of the 2 that had none.", "In 14 random cases with no spin in the narrower cells, VASP's r²SCAN+rVV10 gave the saddles' heights over their two ends within 0.008 eV of this program's on average (1.0% of their mean size), and 0.04 eV at worst."], "search": "The learned potential PET-MAD relaxed 73 starts, and then 32 changes to the lowest. Some were set aside, as a spectator broke up (10 starts). Another learned potential relaxed the lowest again. DFT relaxed 4 of the proposed structures.", "reaction": "H2O(g) → O* + H2(g)", "its_energy_eV": {"covered": {"rev-vdW-DF2": -0.66, "r²SCAN+rVV10": -0.74, "optB88-vdW": -0.72, "RPBE": -0.21, "range": "0.53 eV, 91% of their mean size (0.08 eV without RPBE)", "signs": "agree"}, "clean": {"rev-vdW-DF2": -0.63, "r²SCAN+rVV10": -0.72, "optB88-vdW": -0.68, "RPBE": -0.18}}, "rise_from_the_clean_face_eV": {"rev-vdW-DF2": -0.03, "r²SCAN+rVV10": -0.02, "optB88-vdW": -0.03, "RPBE": -0.03, "range": "0.01 eV, of values near zero (0.01 eV without RPBE)", "signs": "too near zero to tell"}, "in_rev-vdW-DF2": {"bonded": "O to 3 Ru", "bonded_on_the_clean_face": "O to 3 Ru", "bonds_to_the_slab_Å": {"O1–Ru(s)": [1.99, 2.0, 2.0]}, "bader_charge_e": -0.88, "work_function_eV": {"the_layer_alone": 3.92, "with_it": 3.93}, "wavenumbers_cm-1": "384 386 469", "to_the_nearest_spectators_Å": ["O1–H(l) 3.84", "O1–H(l) 4.84"], "structure_Å": "O1 0.00 0.00 1.13; Ru(s) -1.42 -0.81 -0.01; Ru(s) 1.43 -0.82 0.00; Ru(s) 0.00 1.65 0.00; H(l) -0.40 -3.55 2.54; H(l) 3.26 -3.38 2.31"}, "notes": ["Some of the clean face's values are from a cell of another width."], "run_times": ["a search for a fragment's layers with the learned potential PET-MAD (208 atoms): 3,954 s on 16 vCPUs (AMD EPYC).", "anneals by molecular dynamics, and relaxations with a learned potential, and not DFT (136 atoms): 114 s on one shared H100.", "relaxations with a learned potential, and not DFT, 2 runs (136 to 137 atoms): 2 s each on one shared H100.", "rev-vdW-DF2 relaxation of a slab in our DFT code, 8 runs (136 to 137 atoms): 252 to 1,286 s each on 16 vCPUs (AMD EPYC, Intel Xeon).", "rev-vdW-DF2 single point on a slab in our DFT code, with a search for lower electronic states, 3 runs (136 to 137 atoms): 80 to 1,626 s each on 16 vCPUs (AMD EPYC, Intel Xeon).", "a search for a fragment's poses with the learned potential PET-MAD (101 atoms): 40 s on 16 vCPUs (AMD EPYC).", "a search for a fragment's poses among spectators with the learned potential PET-MAD (137 atoms): 553 s on 16 vCPUs (Intel Xeon).", "r²SCAN+rVV10 single point on a slab in our DFT code, with a search for lower electronic states, 2 runs (136 to 137 atoms): 423 to 437 s each on 16 vCPUs (AMD EPYC).", "optB88-vdW single point on a slab in our DFT code, with a search for lower electronic states, 2 runs (136 to 137 atoms): 120 to 131 s each on 16 vCPUs (AMD EPYC).", "RPBE single point on a slab in our DFT code, with a search for lower electronic states, 2 runs (136 to 137 atoms): 109 to 311 s each on 16 vCPUs (AMD EPYC, Intel Xeon).", "rev-vdW-DF2 force constants of an adsorbate by finite differences in our DFT code (137 atoms): 261 s on 16 vCPUs (Intel Xeon)."]}